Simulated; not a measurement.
{"formula": "Cu2Cr3TiS8", "space_group": "R-3m", "property": "Bader charges", "method": {"name": "r²SCAN, with Bader's analysis of the density", "program": "our DFT code", "known_error": "In our tests on over 100 crystals, our DFT code's and VASP's mean charges of an element differed by 0.01 e in the median, and by about 0.3 e at most, in perchlorates, where our DFT code's match a calculation with all the electrons."}, "notes": ["A Bader charge is not an oxidation state: in a salt it's usually smaller, and in an alloy it also counts how the atoms share the space.", "Our own script averages the atoms' charges, and gives any maximum of the density on a bond between two like atoms of a non-metal or metalloid to those atoms.", "Electrons between the atoms, as in an electride, count as an atom's unless the density has a maximum there.", "The remaining notes are on the crystal's structure and ground state.", "Without a U, r²SCAN can turn an insulating sulfide or selenide with moments into a metal, as r²SCAN did GaV₄S₈ in our tests, though most such metals had no gap in HSE06 either.", "r²SCAN can give a metal moments that are too large, or that the real one lacks, and can choose the wrong order."], "values": {"mean_charges_e": {"Cu": 0.64, "Cr": 1.4, "Ti": 1.87, "S": -0.92}, "mean_basin_volumes_Å3": {"Cu": 13.3, "Cr": 9.6, "Ti": 8.8, "S": 22.2}}, "structure": {"cell": {"a": 7.054, "c": 16.823}, "sites": [["Cu", "6c", 0, 0, 0.3755], ["Cr", "9d", 0.5, 0, 0.5], ["Ti", "3a", 0, 0, 0], ["S", "6c", 0, 0, 0.2418], ["S", "18h", 0.159, 0.841, 0.0864]], "relaxed_in": "r²SCAN", "starting_structure": "a calculated one, made by putting other elements into a structure from the Materials Project or the Crystallography Open Database and relaxing it with the learned potential PET-OMat"}, "ground_state": {"method": "r²SCAN", "program": "our DFT code", "energy_above_hull_meV_per_atom": 2, "magnetic_order": "ferromagnetic"}, "run_times": {"this_property": ["Our DFT code, r²SCAN single point with Bader charges (14 atoms, 8×8×8 k-mesh, spin-polarised): 34 s on 16 vCPUs (AMD EPYC)."]}}